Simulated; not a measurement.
{"formula": "C16H19NO2S", "space_group": "P-1", "property": "Bader charges", "method": {"name": "r²SCAN+rVV10, with Bader's analysis of the density", "program": "our DFT code", "known_error": "In our tests on over 100 crystals, our DFT code's and VASP's mean charges of an element differed by 0.01 e in the median, and by about 0.3 e at most, in perchlorates, where our DFT code's match a calculation with all the electrons."}, "notes": ["Sites are numbered by element in the order of the structure's list, and are given only where an element's atoms differ by 0.05 e or more.", "A Bader charge is not an oxidation state: in a salt it's usually smaller, and in an alloy it also counts how the atoms share the space.", "Our own script averages the atoms' charges, and gives any maximum of the density on a bond between two like atoms of a non-metal or metalloid to those atoms.", "The remaining notes are on the crystal's structure and ground state.", "In a crystal of molecules, the gap in r²SCAN+rVV10 was typically 35 to 45% narrower than by G₀W₀ in our tests."], "structure": {"cell": {"a": 7.992, "b": 8.304, "c": 10.505, "alpha": 86.66, "beta": 89.47, "gamma": 86.52}, "sites": [["C", "2i", 0.015, 0.2798, 0.0946], ["C", "2i", 0.0772, 0.0022, 0.1684], ["C", "2i", 0.0937, 0.0212, 0.8325], ["C", "2i", 0.1304, 0.1546, 0.1303], ["C", "2i", 0.1558, 0.7448, 0.9018], ["C", "2i", 0.1848, 0.673, 0.5775], ["C", "2i", 0.2009, 0.8662, 0.2086], ["C", "2i", 0.2131, 0.8968, 0.8656], ["C", "2i", 0.233, 0.1761, 0.5336], ["C", "2i", 0.2825, 0.3746, 0.3491], ["C", "2i", 0.3681, 0.6536, 0.6088], ["C", "2i", 0.3468, 0.2728, 0.4496], ["C", "2i", 0.3958, 0.9289, 0.8612], ["C", "2i", 0.3896, 0.4562, 0.2679], ["C", "2i", 0.4374, 0.5588, 0.7129], ["C", "2i", 0.4806, 0.7362, 0.5305], ["H", "2i", 0.0564, 0.3978, 0.0641], ["H", "2i", 0.1122, 0.7303, 0.6529], ["H", "2i", 0.1357, 0.1408, 0.808], ["H", "2i", 0.1392, 0.7531, 0.2254], ["H", "2i", 0.133, 0.5564, 0.5652], ["H", "2i", 0.1671, 0.7477, 0.4893], ["H", "2i", 0.1488, 0.387, 0.3317], ["H", "2i", 0.1544, 0.2544, 0.5928], ["H", "2i", 0.1489, 0.1108, 0.4763], ["H", "2i", 0.2629, 0.1754, 0.1264], ["H", "2i", 0.2994, 0.8486, 0.1372], ["H", "2i", 0.2641, 0.8923, 0.2964], ["H", "2i", 0.3033, 0.0887, 0.5972], ["H", "2i", 0.3394, 0.5302, 0.1873], ["H", "2i", 0.3782, 0.6397, 0.9807], ["H", "2i", 0.4109, 0.0587, 0.8528], ["H", "2i", 0.4304, 0.812, 0.4505], ["H", "2i", 0.4589, 0.8748, 0.7796], ["H", "2i", 0.4626, 0.8797, 0.9464], ["O", "2i", 0.1587, 0.4259, 0.7851], ["O", "2i", 0.4206, 0.35, 0.9067], ["N", "2i", 0.2704, 0.6112, 0.9378], ["S", "2i", 0.3144, 0.4704, 0.8359]], "relaxed_in": "r²SCAN+rVV10", "starting_structure": "a measured one from the Crystallography Open Database"}, "values": {"mean_charges_e": {"C": -0.01, "H": 0.06, "O": -1.39, "N": -1.4, "S": 3.12}, "charges_of_unlike_sites_e": {"C1": -0.02, "C2": -0.01, "C3": -0.03, "C4": -0.03, "C5": 0.32, "C6": -0.01, "C7": -0.01, "C8": -0.01, "C9": -0.02, "C10": -0.02, "C11": 0.01, "C12": -0.01, "C13": -0.04, "C14": -0.03, "C15": -0.22, "C16": -0.03, "H1": 0.07, "H2": 0.05, "H3": 0.07, "H4": 0.03, "H5": 0.04, "H6": 0.02, "H7": 0.07, "H8": 0.05, "H9": 0.03, "H10": 0.05, "H11": 0.03, "H12": 0.0, "H13": 0.03, "H14": 0.09, "H15": 0.47, "H16": 0.04, "H17": 0.04, "H18": 0.03, "H19": 0.03}, "mean_basin_volumes_Å3": {"C": 10.3, "H": 6.5, "O": 17.7, "N": 13.3, "S": 5.8}}, "ground_state": {"method": "r²SCAN+rVV10", "program": "our DFT code", "energy_above_hull_meV_per_atom": 153, "magnetic_order": "none"}, "notes_on_the_results": {"notes": ["The remaining notes are on the crystal's structure and ground state.", "Its volume ends 8% smaller than in the measured structure from which it began. The calculation leaves out thermal and zero-point expansion."]}, "run_times": {"this_property": ["Our DFT code, r²SCAN+rVV10 single point with Bader charges (78 atoms, 60 k-points): 36 s on 16 vCPUs (AMD EPYC)."]}}